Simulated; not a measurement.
{"formula": "Y3Cu", "space_group": "Cmcm", "property": "plasma frequency and Fermi velocity", "method": {"name": "r²SCAN", "program": "The DFT code and BoltzTraP2 26.3.1", "known_error": "In our tests on 28 metals, its plasma frequencies missed the measured ones by 13% in the median and were mostly too high, most of all in the magnets Fe and FeSn, at 1.7 and 2.6 times the measured."}, "notes": ["BoltzTraP2 interpolated the bands from 1512 irreducible k-points. The sums over the Fermi surface are at 300 K, without spin–orbit coupling. The plasma frequency is Drude's, unscreened. All electrons are taken to have one mean free path λ, which isn't calculated. Correlations that make electrons heavier are left out.", "These are the figures of the magnetic order that is given, and can change much with that order.", "The remaining notes are on the crystal's structure and ground state.", "r²SCAN can give a metal moments that are too large, or that the real one lacks, and can choose the wrong order."], "structure": {"cell": {"a": 3.679, "b": 12.304, "c": 9.798}, "sites": [["Y", "4c", 0, 0.0769, 0.25], ["Y", "8f", 0, 0.3637, 0.0677], ["Cu", "4c", 0, 0.7589, 0.25]], "relaxed_in": "r²SCAN", "starting_structure": "a calculated one from the Alexandria database"}, "values": {"plasma_frequency_eV": 1.94, "rms_fermi_velocity_1e5_m_per_s": 2.28, "resistivity_times_mean_free_path_1e-16_ohm_m2": 32.6, "lowest_plasma_frequency_eV": 1.28, "highest_plasma_frequency_eV": 2.55, "resistivity_times_mean_free_path_along_best_axis_1e-16_ohm_m2": 20.0, "resistivity_times_mean_free_path_along_worst_axis_1e-16_ohm_m2": 72.7}, "ground_state": {"method": "r²SCAN", "program": "dft", "energy_above_hull_meV_per_atom": 32, "magnetic_order": "antiferromagnetic"}, "notes_on_the_results": {"notes": ["The plasma frequency is 2.55 eV along a, 1.79 along c and 1.28 along b, with a root mean square of 1.94. On their own k-mesh, these sums have 0.77 states per eV and atom at the Fermi level.", "The resistivity times λ is 20.0 × 10⁻¹⁶ Ω m² along a, 35.4 along c and 72.7 along b, with a harmonic mean of 32.6.", "The remaining notes are on the crystal's structure and ground state.", "Another structure of this formula, one from Alexandria in space group Pnma, lies 20 meV per atom below the crystal."]}, "run_times": {"this_property": ["r²SCAN single point with band energies, 13 runs (16 atoms, 216 k-points, spin-polarised): from 37 s (bands at 40 k-points) to 84 s (bands at 378 k-points) on 16 vCPUs, summing to 13 min.", "BoltzTraP2, band interpolation and Boltzmann transport, 5 runs (16 atoms, 28 bands): from 4 s (40 irreducible k-points) to 17 s (1,512 irreducible k-points) on 4 vCPUs (Intel Xeon), summing to 38 s.", "Together these used 3.4 vCPU-hours."]}}